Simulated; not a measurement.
{"formula": "DyVO4", "space_group": "I4_1/amd", "property": "large polarons", "method": {"name": "r²SCAN, by Fröhlich's model and Feynman's solution of it, from the band masses, the Born charges and the vibrations at Γ", "program": "our DFT code", "known_error": "In our tests on six simple semiconductors and halides, the electrons' coupling lay within 20% of the value that follows from measurements in five (listed by Devreese, arXiv:cond-mat/0004497) and was half of it in CuCl (whose measured phonon we took from memory), and holes, edges of d or f bands and compounds of Pb, Bi or Po weren't tested; none of those tests used our PAW files with 4f in the core."}, "notes": ["With 4f held in the core, the band edges are those of the other electrons, and the real crystal may have a 4f level between them.", "Masses are in electron masses, at the polar phonons' energy from each band edge, and α is the Fröhlich coupling. The model leaves out short-range forces, which can trap a carrier whatever its α.", "The remaining notes are on the crystal's structure and ground state.", "Dy is calculated as trivalent, with its 4f electrons held in the core, so their moment and levels are left out. Its PAW file is pslibrary's, regenerated with an added f projector that was set by agreement with VASP.", "The gap in r²SCAN is usually too narrow, but the 4f levels that are left out, above all Pr's and Tb's, can really lie inside a wide gap, and make the real one narrower still."], "caution": "Some of these results are doubtful; see the notes after them.", "values": {"electron_frohlich_coupling": 2.69, "electron_polaron_binding_meV": 172, "electron_polaron_mass_m_e": 2.0, "hole_frohlich_coupling": 5.68, "hole_polaron_binding_meV": null, "hole_polaron_mass_m_e": null, "mean_longitudinal_polar_phonon_meV": 62}, "structure": {"origin_choice": 2, "cell": {"a": 7.122, "c": 6.269}, "sites": [["Dy", "4a", 0, 0.75, 0.125], ["V", "4b", 0, 0.25, 0.375], ["O", "16h", 0, 0.066, 0.2008]], "relaxed_in": "r²SCAN", "starting_structure": "a measured one from the Crystallography Open Database"}, "ground_state": {"method": "r²SCAN", "program": "our DFT code", "energy_above_hull_meV_per_atom": 0, "magnetic_order_without_4f_moments": "none"}, "notes_on_the_results": {"notes": ["ε∞ is 3.99 and ε₀ is 11.0, and 1/ε∞ − 1/ε₀, as a mean over directions, is 0.158. The longitudinal polar modes that screen most lie between 30 and 119 meV. One mean stands for them only roughly.", "Electrons, at Γ: the conductivity mass is 1.2, and α uses ⟨√m⟩² = 1.2. Summed over the polar modes, α is 2.69, and with a mean phonon of 62 meV the length √(ħ/2mω) is 7.2 Å. The polaron is bound by 172 meV, and its mass is 2.0.", "Holes, at Γ: the conductivity mass is 4.6, and α uses ⟨√m⟩² = 5.4. Summed over the polar modes, α is 5.68, and with a mean phonon of 62 meV the length √(ħ/2mω) is 3.4 Å. The polaron is bound by 391 meV, and its mass is 83. With the band's anisotropy, the coupling is taken to add to the polaron's mass as α = 7.29 would in a round band. By direction and band, the masses run from about 2.9 to 16 or more, so one mass stands for them only roughly. The polaron's binding and mass count as no value, since so strongly coupled a carrier may well trap itself and hop, which a large polaron's model doesn't describe.", "The remaining notes are on the crystal's structure and ground state.", "Learned potentials relaxed some other structures of this formula and put them higher, and DFT didn't calculate them, so one may still be lower."]}, "run_times": {"this_property": ["Our DFT code, r²SCAN DFPT Γ-point phonons, permittivity and Born charges with their ground state (12 atoms, 4×4×4 k-mesh): 1.9 min on 16 vCPUs (AMD EPYC).", "Our DFT code, r²SCAN single point with band energies (12 atoms, 4×4×4 k-mesh, bands at 49 k-points): 12 s on 4 vCPUs (AMD EPYC).", "Together these used 31 vCPU-minutes."]}}